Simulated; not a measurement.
{"formula": "TiNbMn2", "space_group": "P4/mmm", "property": "plasma frequency and Fermi velocity", "method": {"name": "r²SCAN", "program": "The DFT code and BoltzTraP2 26.3.1", "known_error": "In our tests on 28 metals, its plasma frequencies missed the measured ones by 13% in the median and were mostly too high, most of all in the magnets Fe and FeSn, at 1.7 and 2.6 times the measured."}, "notes": ["BoltzTraP2 interpolated the bands from 324 irreducible k-points. The sums over the Fermi surface are at 300 K, without spin–orbit coupling. The plasma frequency is Drude's, unscreened. All electrons are taken to have one mean free path λ, which isn't calculated. Correlations that make electrons heavier are left out.", "These are the figures of the magnetic order that is given, and can change much with that order.", "The remaining notes are on the crystal's structure and ground state.", "r²SCAN can give a metal moments that are too large, or that the real one lacks, and can choose the wrong order."], "values": {"plasma_frequency_eV": 5.45, "rms_fermi_velocity_1e5_m_per_s": 5.67, "resistivity_times_mean_free_path_1e-16_ohm_m2": 10.1, "lowest_plasma_frequency_eV": 5.38, "highest_plasma_frequency_eV": 5.48, "resistivity_times_mean_free_path_along_best_axis_1e-16_ohm_m2": 10.0, "resistivity_times_mean_free_path_along_worst_axis_1e-16_ohm_m2": 10.1, "spin_polarisation_of_current_percent": -29}, "structure": {"cell": {"a": 3.02, "c": 6.022}, "sites": [["Ti", "1a", 0, 0, 0], ["Nb", "1b", 0, 0, 0.5], ["Mn", "2h", 0.5, 0.5, 0.2487]], "relaxed_in": "r²SCAN", "starting_structure": "a calculated one from the Open Quantum Materials Database"}, "ground_state": {"method": "r²SCAN", "program": "dft", "energy_above_hull_meV_per_atom": 50, "magnetic_order": "ferrimagnetic"}, "notes_on_the_results": {"notes": ["The plasma frequency is 5.48 eV in the ab plane and 5.38 along c, with a root mean square of 5.45.", "The resistivity times λ is 10.0 × 10⁻¹⁶ Ω m² in the ab plane and 10.1 along c, with a harmonic mean of 10.1.", "The mean plasma frequency is 3.25 eV for the majority spin and 4.37 eV for the minority spin, which add in squares. In these sums the two spins have 0.14 and 0.34 states per eV and atom, with root-mean-square velocities of 6.26 and 5.40 × 10⁵ m/s. With one relaxation time, the current's spin polarisation is 29%, in favour of the minority spin.", "The remaining notes are on the crystal's structure and ground state.", "Another structure of this formula, one built by analogy with a form of TiTaMn₂, in space group Fm-3m, lies 14 meV per atom below the crystal."]}, "run_times": {"this_property": ["r²SCAN single point with band energies, 3 runs (4 atoms, 3,872 k-points, spin-polarised): from 6 s (bands at 135 k-points) to 12 s (bands at 320 k-points) on 16 vCPUs, summing to 26 s.", "BoltzTraP2, band interpolation and Boltzmann transport, 2 runs (4 atoms, 11 bands): 13 s (324 irreducible k-points) and 14 s (135 irreducible k-points) on 4 vCPUs (AMD EPYC).", "Together these used 8.7 vCPU-minutes."]}}